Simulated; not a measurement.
{"step": "Mo(CO)2* → Mo(CO)* + CO*", "covered_by": "N*, 12 in the cell, or 10.7 a nm²", "face": "Mo(110)", "about": "Part of a network of reactions for the thermal atomic layer deposition of Mo on itself. The slab was cut from the crystal at rev-vdW-DF2's lattice (a = 3.149 Å), and is 6.7 Å thick, with its lowest 50% of atoms held. In rev-vdW-DF2's tests of this slab with Cl, CO and an adatom, a finer k-mesh than the energies' moved an energy of adsorption by up to 0.03 eV (1.5%), a wider cell (where the site was the same) by 0.02 eV (0.8%), and more held layers by 0.02 eV (0.9%), where the percentages are of those energies' mean size. ", "method": "Plane-wave PAW DFT in our DFT code. rev-vdW-DF2 made the structures and vibrations, from starts that learned potentials proposed, and r²SCAN+rVV10, optB88-vdW and RPBE are single points on those structures. optB88-vdW is close kin to rev-vdW-DF2, so their agreement shows little. RPBE has no dispersion, so it binds large fragments too weakly, to the slab and to each other. A star marks what is adsorbed. Energies are electronic, with no zero-point energy unless they say so. PET-MAD ran with D3 dispersion. The slab is Mo64, with its lowest 32 atoms held, in a cell of 1.12 nm² by 25 Å, with a dipole correction. Its k-mesh is 2×2 shifted for structures and 3×3 for energies, which are extrapolated from a Gaussian smearing of 0.2 eV. Each energy had a search for lower electronic states. rev-vdW-DF2's also tested for a magnet, and the other methods have spin only where it found one. In a bond or a structure the slab's atoms are marked (s) and the layer's (l), and z is from the slab's highest atom under the layer alone. Atoms count as bonded within 1.22 times the sum of their covalent radii plus 0.1 Å, and hollows of different stacking aren't told apart. Wavenumbers are with the slab held still, so by the reduced mass the stretch of a bond to one of its atoms is too low, by up to about half where that atom is much the lighter. The layer is held still too, so the stretch of a heavy atom's bond to one of its light atoms can be several times too low. The layer's copies are spectators, and whatever the equation names is added to them. Every structure has that same count, which stay whole on the slab but are arranged anew, and its energy is taken against the layer alone, as its own search arranged it, which needn't be the lowest way. What is added can squeeze the spectators into the rest of a small cell, which can cost more than on a wide face at this coverage. Only a metal atom that is added, bare or in a complex, may bond to spectators, and not if one of its ligands is their like. Any other bond to one counts as another species, and so as another step. Whether such a layer would form, or last at a process's temperature, isn't tested here. Each reactant and product is at its lowest found, in a cell of its own with the whole layer.", "the_layer_alone_in_rev-vdW-DF2": {"copies_by_their_bonds": {"N to 3 Mo": 8, "N to 5 Mo": 2, "N to 4 Mo": 2}}, "search": "The learned potential PET-MAD began 18 scans and 40 guesses with the bonds half made, tried tops in 96 further arrangements of the spectators, and refined the lowest. DFT tried 2 of its lowest paths, and a lower one may exist. Moves between sites, of the spectators too, are taken to be faster than the step.", "known_errors": ["Against 15 barriers of small molecules on Ru, Rh, Ir and NiAl, derived from measurements (three are those of functionals that match molecular beams, one of them RPBE), the mean absolute error was 0.41 eV (46% of the mean size) in rev-vdW-DF2, 0.50 (55%) in r²SCAN+rVV10, 0.35 (39%) in optB88-vdW and 0.16 (18%) in RPBE. On average rev-vdW-DF2 put the 7 from the gas 0.56 eV (77%) too low, the 5 splittings on the surface 0.29 eV (31%) too low and the 3 recombinations 0.28 eV (22%) too high. In rev-vdW-DF2, 29 differences between them of over 0.2 eV (0.87 on average) were 58% off, and 86% had the right sign. So rev-vdW-DF2 missed our pass mark (0.2 eV and 25%, with differences under 50% off and 85% right in sign). RPBE met it. Trends between faces are barely tested. No measured case had a halogen, a precursor or a large ligand, or was on Mo or a silicide.", "In all 26 whole reactions that were checked against tabulated enthalpies (of metal halides, carbonyls and RuO₄), all four methods put the way from the gaseous precursor to the film too far uphill, by a mean 1.6 to 1.9 eV a molecule (47% to 57% of the mean size). Their spread doesn't show this error, and how it's shared among the steps is unknown.", "That check is of clean faces. Among spectators only two values were checked, water's binding among O on Ru and CO's barrier to burning among O on Rh (with 0.44 of a layer, against the measured 0.5), and the mean absolute error was 0.18 eV (20% of the mean size) in rev-vdW-DF2, 0.33 (37%) in r²SCAN+rVV10, 0.18 (21%) in optB88-vdW and 0.27 (30%) in RPBE. These are too few for a pass.", "A lower arrangement may exist. A fragment that is no step's reactant has seldom had such a start.", "Of 161 random states and tops on covered faces, a search twice as long from another seed found one lower by over 0.1 eV for 29 (18%), by 1.12 eV at most, and only a higher one for 25. It found one for 1 of the 2 that had none.", "In 14 random cases with no spin in the narrower cells, VASP's r²SCAN+rVV10 gave the saddles' heights over their two ends within 0.008 eV of this program's on average (1.0% of their mean size), and 0.04 eV at worst."], "outcome": "The top is a saddle that was converged on DFT's forces, with a negative curvature along its mode. DFT relaxations from its two sides gave the structures before and after it. Those could stop at 0.05 eV/Å, so either may be a shelf and no true minimum.", "top_above_the_reactants_eV": {"covered": {"r²SCAN+rVV10": 1.85, "optB88-vdW": 1.5, "RPBE": 1.7}, "clean": {"rev-vdW-DF2": 0.41, "r²SCAN+rVV10": 0.42, "optB88-vdW": 0.37, "RPBE": 0.39}}, "top_above_the_products_eV": {"covered": {"r²SCAN+rVV10": 2.15, "optB88-vdW": 1.98, "RPBE": 2.2}, "clean": {"rev-vdW-DF2": -0.09, "r²SCAN+rVV10": -0.13, "optB88-vdW": -0.07, "RPBE": 0.0}}, "reaction_energy_eV": {"covered": {"rev-vdW-DF2": -0.49, "r²SCAN+rVV10": -0.3, "optB88-vdW": -0.48, "RPBE": -0.5, "range": "0.20 eV, 45% of their mean size (0.19 eV without RPBE)", "signs": "agree"}, "clean": {"rev-vdW-DF2": 0.5, "r²SCAN+rVV10": 0.55, "optB88-vdW": 0.44, "RPBE": 0.39}}, "rise_of_the_top_from_the_clean_face_eV": {"r²SCAN+rVV10": 2.92, "optB88-vdW": 2.14, "RPBE": 2.37, "signs": "agree"}, "rates": {"about": "By transition-state theory, at kT/h over the highest in free energy of the top and the two sides, with no tunnelling, diffusion or count of equivalent paths. Where two fragments meet, a constant is per site, and is to be multiplied by both coverages. The adsorbate's atoms vibrate harmonically on a rigid slab, with imaginary modes and those under 50 cm⁻¹ raised to that, which understates the entropy of what is loosely bound. They leave out the layer's own vibrations and the entropy of its arrangements.", "°C": [200, 300, 400], "forward": {"rev-vdW-DF2_zero_point_change_to_the_top_eV": -0.02, "rev-vdW-DF2_prefactor_over_the_top_at_300_°C_per_s": "3.4e+12", "log10_rate_constant_per_s": {"rev-vdW-DF2": [-4.4, -1.4, 0.6], "r²SCAN+rVV10": [-6.9, -3.5, -1.1], "optB88-vdW": [-3.2, -0.4, 1.5], "RPBE": [-5.3, -2.2, 0.0], "range": [3.7, 3.1, 2.6], "range_without_RPBE": [3.7, 3.1, 2.6]}}, "backward": {"rev-vdW-DF2_zero_point_change_to_the_top_eV": -0.01, "rev-vdW-DF2_prefactor_over_the_top_at_300_°C_per_s": "1.6e+12", "log10_rate_constant_per_s": {"rev-vdW-DF2": [-10.1, -6.2, -3.5], "r²SCAN+rVV10": [-10.5, -6.6, -3.8], "optB88-vdW": [-8.7, -5.1, -2.5], "RPBE": [-11.1, -7.1, -4.2], "range": [2.4, 2.0, 1.7], "range_without_RPBE": [1.8, 1.5, 1.3]}}}, "in_rev-vdW-DF2": {"apart": {"Mo(CO)2*": "Mo to 4 Mo; Mo to a spectator's N (×2)", "Mo(CO)*": "Mo to 4 Mo; Mo to a spectator's N (×4)", "CO*": "C to 1 Mo"}, "along_the_path": {"before": {"eV_against_the_top_on_the_structures_mesh": -0.16, "parting_Mo1–O3_Å": 2.3, "bonded": "Mo to 3 Mo; C to 1 Mo; Mo to a spectator's N (×3)"}, "top": {"eV_against_the_top_on_the_structures_mesh": 0.0, "parting_Mo1–O3_Å": 3.06, "bonded": "Mo to 4 Mo; C to 1 Mo; Mo to a spectator's N (×3)"}, "after": {"eV_against_the_top_on_the_structures_mesh": -0.16, "parting_Mo1–O3_Å": 4.52, "bonded": "Mo to 4 Mo; C to 1 Mo; Mo to a spectator's N (×3)"}}, "at_the_top": {"bonds_to_the_slab_Å": {"Mo1–Mo(s)": [2.7, 2.79, 2.9, 3.46], "C2–Mo(s)": [2.0]}, "own_bonds_Å": {"C2–O3": 1.17, "Mo1–C4": 2.08, "C4–O5": 1.15}, "bader_charge_e": 0.93, "bader_charges_e": {"Mo1": 1.59, "C2": 0.7, "O3": -1.12, "C4": 0.81, "O5": -1.06}, "work_function_eV": {"the_layer_alone": 5.67, "with_it": 5.12}, "wavenumbers_cm-1": "57i 39 46 101 187 218 254 303 349 359 373 375 429 1831 1977", "to_the_nearest_spectators_Å": ["Mo1–N(l) 1.88", "Mo1–N(l) 1.97", "Mo1–N(l) 2.03"], "structure_Å": "Mo1 0.00 0.00 1.95; C2 2.11 2.44 2.37; O3 1.66 2.12 3.40; C4 0.05 -0.54 3.96; O5 0.05 -0.79 5.08; Mo(s) -0.56 -1.33 -0.34; Mo(s) -1.69 1.20 -0.08; Mo(s) 2.25 -1.56 -0.16; Mo(s) 1.17 0.89 -0.42; Mo(s) 2.97 2.90 0.63; N(l) -1.73 -0.35 1.29; N(l) -0.05 1.75 1.04; N(l) 0.82 -1.72 1.23"}}, "notes": ["On the clean face, the saddle's mode hardly changes the reacting Mo–C distance, so it's mainly another motion, such as a turn, a slide or an approach to the slab.", "Where a top lies below the reactants or the products, the barrier is only the rise to the higher of those."], "doubts": ["Some of these results are doubtful; see the notes after them."], "notes_on_the_results": {"doubts": ["Mo(CO)2*, with the layer, moves an atom of the slab by about 0.8 Å, so it doesn't simply lie on the face as that was cut.", "Mo(CO)*, with the layer, moves an atom of the slab by about 0.87 Å, so it doesn't simply lie on the face as that was cut.", "The top, with the layer, moves an atom of the slab by about 1.13 Å, so it doesn't simply lie on the face as that was cut."]}, "run_times": ["a search for a fragment's layers with the learned potential PET-MAD (86 atoms): 2,232 s on 16 vCPUs (AMD EPYC).", "anneals by molecular dynamics, and relaxations with a learned potential, and not DFT (76 atoms): 91 s on one shared H100.", "relaxations with a learned potential, and not DFT (76 atoms): 1 s on one shared H100.", "rev-vdW-DF2 relaxation of a slab in our DFT code, 5 runs (76 atoms): 52 to 88 s each on 16 vCPUs (AMD EPYC).", "rev-vdW-DF2 single point on a slab in our DFT code, with a search for lower electronic states, 4 runs (76 to 81 atoms): 31 to 1,130 s each on 16 vCPUs (AMD EPYC, Intel Xeon).", "a search for a fragment's poses with the learned potential PET-MAD (69 atoms): 165 s on 16 vCPUs (AMD EPYC).", "a search for a step's saddles with the learned potential PET-MAD, 2 runs (69 to 81 atoms): 306 to 2,041 s each on 16 vCPUs (AMD EPYC, Intel Xeon).", "a search for a fragment's poses among spectators with the learned potential PET-MAD (81 atoms): 640 s on 16 vCPUs (AMD EPYC).", "rev-vdW-DF2 search for a saddle and its ends in our DFT code, with the learned potential PET-MAD choosing the steps (81 atoms): 625 s on 16 vCPUs (AMD EPYC).", "r²SCAN+rVV10 single point on a slab in our DFT code, with a search for lower electronic states, 2 runs (76 to 81 atoms): 251 to 398 s each on 16 vCPUs (Intel Xeon).", "optB88-vdW single point on a slab in our DFT code, with a search for lower electronic states, 2 runs (76 to 81 atoms): 166 to 192 s each on 16 vCPUs (Intel Xeon).", "RPBE single point on a slab in our DFT code, with a search for lower electronic states, 2 runs (76 to 81 atoms): 50 to 119 s each on 16 vCPUs (AMD EPYC, Intel Xeon).", "rev-vdW-DF2 force constants of an adsorbate by finite differences in our DFT code (81 atoms): 699 s on 16 vCPUs (AMD EPYC)."]}